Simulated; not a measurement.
{"material": "amorphous SiO₂/largely crystalline HfO₂ with an oxide layer of 75% Ce and 25% Ta", "family": "dipole layers between amorphous silica and largely crystalline hafnia", "design": {"dopant": "Ce", "codopant": "Ta", "share": 25}, "added_cations_1e14_per_cm2": {"Ce": 5.44, "Ta": 1.81}, "method": "Learned potentials made this structure. NEP89 quenched the two films, and PET-MAD relaxed them, and then, with every mass set to 25 u, melted the middle of the stack at 5000 K, held it at 3200 K for 4.5 ps, cooled it to 1400 K in 9 ps and then to 100 K, and relaxed it. r²SCAN at 500 eV (PAW, Γ point, dipole correction) then relaxed it for up to 12 steps, towards 0.12 eV/Å. Atoms tagged 0 stayed where the potentials put them, and those tagged 2 moved as one body. The undoped stacks' and crystalline oxides' values were calculated beforehand in the DFT code, with the same PAW files. A threshold shift is the vacuum step of a blank, which is the same stack with a layer of HfO₂, less this stack's.", "check_against_measurements": "This method missed its check: for six elements, differences between mean shifts were 0.32 V off, where 0.25 was allowed and predicting no change gives 0.44. That supports a large change's direction, and not its size. The other quantities are unchecked. No measured shift was compared for Ce.", "limits": "There is no silicon channel, gate metal or fixed charge, and the layer was put at the interface by hand. The potentials have no explicit long-range electrostatics. PET-MAD's energies favour large dipoles more than r²SCAN's do, so it probably exaggerates differences between layers. The slab's free faces can set its gap. The melt's height is fixed by an assumed volume for each oxide, which the added thickness mostly repeats.", "note": "This is one small glass. Its step scatters from glass to glass by 0.6 to 1.2 V, depending on the layer, so only the mean of many is a prediction. A state's shares are as the DFT code divides it among the atoms, and another division would give other shares.", "zero_of_the_shifts": "The blank only adds HfO₂ to HfO₂, which should shift nothing, yet its vacuum step lies 0.26 ± 0.05 V from that of the stack with no layer, for an unknown cause. So the zero of these shifts is unsure by about that much, and those from the blank were mostly more negative than the measured ones.", "threshold_shift_of_all_cells_V": {"mean": -0.373, "standard_error": 0.055, "cells": 120, "mean_from_the_stack_with_no_layer": -0.098}, "r2SCAN": {"vacuum_step_hafnia_less_silica_eV": -1.037, "slab_gap_eV": 1.677, "highest_filled_state_shares": {"Si": 0.0, "O": 0.94, "Hf": 0.06, "Ce": 0.0, "Ta": 0.0}, "lowest_empty_state_shares": {"Si": 0.0, "O": 0.04, "Hf": 0.0, "Ce": 0.96, "Ta": 0.0}, "threshold_shift_V": -0.829, "largest_force_left_eV_per_angstrom": 0.42, "dopants": {"Ce": {"effective_coordination_number": 5.05, "oxygen_bond_angstrom": 2.208, "share_of_its_oxygens_on_Si": 0.48, "share_of_its_oxygens_on_Hf": 0.36}, "Ta": {"effective_coordination_number": 5.46, "oxygen_bond_angstrom": 1.971, "share_of_its_oxygens_on_Si": 0.36, "share_of_its_oxygens_on_Hf": 0.27}}, "Si_O_Si_bridges": 39, "oxygens_on_one_Si": 18, "O_O_bonds": 0}, "structure_from_the_learned_potentials": {"cell_angstrom": [10.5, 10.5, 30.0], "elements": "Si O O O O Si O Si O O O O O O O O Si O O O O Si Si O Si Si Si Si O O O O O O O O O Si O O O Si Si O O O Si O Si Si Si Si O O Si O O O O O O O Si Si O O Si Si O Si O O O O O O O Hf O O O O O O Hf Hf Hf Hf Hf Hf Hf O O Hf Hf Hf Hf Hf Hf Hf Hf Hf Hf O O O O O Hf O O O Hf O O Hf O O O O O O O O O O O O O Hf O O Hf O O O O O Hf O O O O O O Ce Ta O O O O O O Ce O O Ta Ce O O Ce O Ce O Ce O O O O", "tags": "0000011001100101111111111000100010000001101111100111010010010100111111102211121211121211122221211111122122122111212211122212221222112222111221121111111111111111111111111", "positions_angstrom": [[9.438, 1.567, 7.548], [3.667, 6.087, 7.708], [10.252, 8.343, 5.928], [7.912, 2.169, 7.701], [0.241, 3.894, 8.83], [8.802, 10.43, 12.376], [4.478, 9.694, 13.868], [0.986, 3.529, 7.456], [6.335, 0.138, 7.463], [7.343, 5.451, 11.208], [9.298, 6.285, 12.946], [3.45, 8.221, 9.231], [4.907, 9.695, 5.571], [5.151, 0.103, 11.353], [9.073, 8.654, 8.427], [4.397, 7.063, 14.642], [7.667, 5.972, 16.442], [9.022, 0.87, 13.712], [0.016, 2.87, 16.039], [1.263, 1.976, 11.19], [8.485, 7.004, 17.386], [6.427, 6.739, 10.856], [6.665, 3.224, 13.352], [9.965, 8.106, 10.815], [0.002, 5.161, 9.816], [6.342, 1.71, 7.818], [2.511, 9.424, 8.641], [1.383, 8.343, 6.131], [8.405, 8.972, 13.016], [2.467, 2.821, 7.579], [5.47, 8.047, 7.511], [5.261, 2.635, 7.002], [8.114, 3.891, 13.083], [9.355, 0.16, 6.768], [1.267, 4.969, 6.782], [10.402, 2.577, 6.692], [9.43, 6.233, 9.168], [3.481, 10.419, 5.983], [10.253, 1.352, 8.942], [1.659, 10.216, 9.768], [5.314, 6.433, 9.691], [2.72, 5.62, 6.461], [2.162, 2.346, 12.53], [9.797, 4.498, 11.127], [6.062, 1.741, 9.451], [5.632, 7.123, 12.208], [1.326, 2.069, 15.606], [7.583, 8.795, 6.183], [6.082, 9.27, 6.648], [6.236, 1.27, 11.008], [3.976, 10.302, 12.442], [8.947, 7.679, 9.673], [2.229, 6.995, 5.698], [10.111, 0.079, 11.408], [9.071, 9.065, 6.839], [2.196, 9.582, 5.412], [7.074, 10.143, 15.077], [1.453, 8.596, 7.737], [3.56, 4.339, 5.795], [7.423, 7.835, 10.21], [3.37, 10.364, 7.623], [7.65, 0.58, 11.41], [4.518, 7.212, 8.52], [3.714, 2.834, 6.482], [6.855, 2.107, 14.474], [3.661, 5.983, 18.444], [7.938, 1.022, 14.912], [8.654, 5.056, 12.114], [6.059, 2.588, 11.966], [0.518, 0.839, 10.307], [1.341, 5.974, 10.185], [3.457, 1.497, 5.552], [0.362, 9.812, 22.561], [3.866, 2.038, 22.769], [7.151, 8.164, 19.187], [2.868, 3.756, 12.216], [9.047, 0.621, 20.668], [7.365, 0.566, 24.15], [6.67, 0.428, 18.989], [7.36, 9.811, 22.562], [2.071, 3.359, 20.758], [0.251, 3.303, 18.806], [8.427, 1.301, 16.457], [5.612, 6.972, 24.581], [7.423, 4.445, 20.475], [3.864, 0.564, 24.148], [9.168, 3.021, 17.416], [7.506, 9.808, 20.468], [2.181, 7.26, 19.247], [2.113, 8.403, 23.045], [9.113, 3.156, 23.065], [9.111, 4.53, 24.534], [2.114, 1.716, 24.585], [9.33, 7.424, 19.118], [5.613, 8.402, 23.045], [0.204, 10.162, 20.381], [2.144, 2.078, 19.056], [5.652, 2.167, 18.905], [5.439, 7.164, 18.462], [3.919, 4.752, 20.353], [3.734, 9.877, 20.453], [7.362, 5.822, 24.16], [3.862, 5.823, 24.159], [5.595, 3.254, 20.843], [9.112, 6.971, 24.58], [5.611, 9.777, 24.512], [7.722, 6.847, 15.028], [2.111, 4.53, 24.534], [5.614, 3.154, 23.066], [3.913, 8.453, 19.013], [5.579, 9.182, 21.007], [3.842, 3.431, 18.836], [0.362, 5.822, 24.158], [2.477, 2.446, 16.735], [3.861, 4.562, 22.58], [0.364, 0.566, 24.148], [9.196, 8.547, 20.899], [3.987, 0.94, 19.18], [7.499, 3.241, 18.859], [0.362, 4.564, 22.579], [5.612, 4.53, 24.534], [7.363, 4.564, 22.579], [2.156, 8.58, 20.91], [0.363, 2.041, 22.77], [9.116, 9.775, 24.513], [2.112, 6.972, 24.579], [0.45, 6.123, 18.947], [3.863, 7.286, 22.763], [0.362, 7.285, 22.762], [9.113, 8.401, 23.045], [5.534, 2.585, 17.0], [9.574, 9.031, 15.861], [2.115, 3.154, 23.065], [9.114, 1.714, 24.587], [7.362, 7.285, 22.762], [7.365, 2.04, 22.771], [3.095, 4.869, 15.066], [1.874, 8.552, 16.828], [0.312, 4.609, 20.377], [5.616, 1.715, 24.587], [2.114, 9.777, 24.514], [2.261, 5.873, 20.688], [9.166, 3.488, 21.028], [3.858, 9.811, 22.56], [1.084, 0.437, 15.779], [7.442, 9.556, 17.198], [0.414, 9.723, 17.092], [0.623, 8.606, 18.934], [5.778, 8.378, 16.798], [9.165, 9.62, 18.405], [5.736, 5.767, 20.068], [2.971, 9.165, 11.93], [0.592, 8.589, 13.43], [4.235, 4.114, 16.509], [8.414, 4.552, 16.467], [1.506, 2.38, 14.015], [9.64, 7.669, 14.25], [6.059, 8.285, 14.173], [0.44, 6.786, 15.2], [6.144, 5.757, 17.048], [3.996, 5.315, 13.053], [5.613, 4.251, 14.03], [1.456, 7.832, 11.318], [8.829, 5.829, 20.214], [2.342, 7.878, 14.756], [2.323, 6.624, 12.946], [1.958, 0.682, 20.594], [0.735, 0.662, 18.405], [3.28, 1.206, 12.687]]}, "structure_after_r2SCAN": {"cell_angstrom": [10.5, 10.5, 30.0], "elements": "Si O O O O Si O Si O O O O O O O O Si O O O O Si Si O Si Si Si Si O O O O O O O O O Si O O O Si Si O O O Si O Si Si Si Si O O Si O O O O O O O Si Si O O Si Si O Si O O O O O O O Hf O O O O O O Hf Hf Hf Hf Hf Hf Hf O O Hf Hf Hf Hf Hf Hf Hf Hf Hf Hf O O O O O Hf O O O Hf O O Hf O O O O O O O O O O O O O Hf O O Hf O O O O O Hf O O O O O O Ce Ta O O O O O O Ce O O Ta Ce O O Ce O Ce O Ce O O O O", "tags": "0000011001100101111111111000100010000001101111100111010010010100111111102211121211121211122221211111122122122111212211122212221222112222111221121111111111111111111111111", "positions_angstrom": [[9.438, 1.567, 7.548], [3.667, 6.087, 7.708], [10.252, 8.343, 5.928], [7.912, 2.169, 7.701], [0.241, 3.894, 8.83], [8.801, 10.459, 12.292], [4.894, 9.953, 13.576], [0.986, 3.529, 7.456], [6.335, 0.138, 7.463], [7.245, 5.264, 11.03], [9.043, 6.302, 12.716], [3.45, 8.221, 9.231], [4.907, 9.695, 5.571], [5.1, 0.077, 11.002], [9.073, 8.654, 8.427], [4.124, 7.015, 14.444], [7.648, 5.844, 16.263], [9.002, 0.891, 13.628], [0.083, 2.799, 15.874], [1.199, 2.066, 11.104], [8.447, 6.825, 17.264], [6.462, 6.662, 10.817], [6.586, 3.131, 13.329], [10.072, 8.148, 10.762], [-0.015, 5.142, 9.815], [6.342, 1.71, 7.818], [2.511, 9.424, 8.641], [1.383, 8.343, 6.131], [8.477, 8.982, 12.909], [2.467, 2.821, 7.579], [5.47, 8.047, 7.511], [5.261, 2.635, 7.002], [8.011, 3.836, 13.026], [9.355, 0.16, 6.768], [1.267, 4.969, 6.782], [10.402, 2.577, 6.692], [9.43, 6.233, 9.168], [3.481, 10.419, 5.983], [10.253, 1.352, 8.942], [1.698, 10.222, 9.8], [5.304, 6.438, 9.69], [2.72, 5.62, 6.461], [2.212, 2.22, 12.389], [9.757, 4.432, 11.093], [6.08, 1.846, 9.42], [5.721, 6.982, 12.215], [1.38, 1.95, 15.477], [7.583, 8.795, 6.183], [6.082, 9.27, 6.648], [6.214, 1.252, 10.918], [4.069, 10.156, 12.197], [9.003, 7.688, 9.683], [2.229, 6.995, 5.698], [10.135, 0.094, 11.385], [9.071, 9.065, 6.839], [2.196, 9.582, 5.412], [7.136, 10.033, 14.988], [1.453, 8.596, 7.737], [3.56, 4.339, 5.795], [7.487, 7.771, 10.265], [3.37, 10.364, 7.623], [7.627, 0.558, 11.33], [4.518, 7.212, 8.52], [3.714, 2.834, 6.482], [6.804, 2.013, 14.436], [3.678, 5.89, 18.176], [7.924, 0.953, 14.835], [8.537, 4.955, 11.993], [5.971, 2.484, 11.963], [0.535, 0.848, 10.279], [1.33, 5.946, 10.181], [3.457, 1.497, 5.552], [0.42, 9.712, 22.371], [3.924, 1.938, 22.579], [7.179, 8.082, 19.002], [3.112, 3.523, 12.088], [9.115, 0.515, 20.475], [7.423, 0.466, 23.96], [6.736, 0.336, 18.824], [7.418, 9.712, 22.373], [2.137, 3.268, 20.574], [0.31, 3.191, 18.625], [8.46, 1.23, 16.357], [5.67, 6.873, 24.391], [7.485, 4.35, 20.295], [3.922, 0.464, 23.959], [9.213, 2.956, 17.233], [7.564, 9.708, 20.303], [2.216, 7.17, 19.036], [2.171, 8.303, 22.856], [9.171, 3.056, 22.875], [9.169, 4.43, 24.345], [2.172, 1.616, 24.395], [9.367, 7.309, 18.941], [5.671, 8.303, 22.855], [0.276, 10.06, 20.212], [2.206, 1.952, 18.893], [5.719, 2.061, 18.765], [5.45, 7.038, 18.275], [3.95, 4.644, 20.186], [3.788, 9.767, 20.275], [7.42, 5.723, 23.97], [3.92, 5.723, 23.97], [5.667, 3.146, 20.662], [9.17, 6.872, 24.391], [5.669, 9.677, 24.322], [7.618, 6.792, 14.902], [2.169, 4.43, 24.344], [5.672, 3.055, 22.876], [3.957, 8.347, 18.826], [5.632, 9.071, 20.818], [3.908, 3.334, 18.66], [0.42, 5.722, 23.969], [2.535, 2.303, 16.604], [3.919, 4.463, 22.39], [0.422, 0.466, 23.959], [9.236, 8.443, 20.706], [4.054, 0.84, 19.028], [7.548, 3.171, 18.668], [0.42, 4.464, 22.389], [5.67, 4.431, 24.344], [7.421, 4.465, 22.389], [2.212, 8.481, 20.72], [0.421, 1.941, 22.58], [9.174, 9.675, 24.324], [2.17, 6.872, 24.389], [0.489, 6.006, 18.73], [3.921, 7.186, 22.574], [0.42, 7.186, 22.572], [9.171, 8.302, 22.856], [5.565, 2.422, 16.851], [9.561, 8.907, 15.698], [2.173, 3.055, 22.876], [9.172, 1.615, 24.397], [7.42, 7.186, 22.573], [7.423, 1.941, 22.581], [2.952, 4.785, 15.011], [1.781, 8.254, 16.666], [0.362, 4.502, 20.18], [5.674, 1.615, 24.398], [2.172, 9.678, 24.324], [2.313, 5.78, 20.474], [9.218, 3.389, 20.832], [3.916, 9.711, 22.371], [1.077, 0.333, 15.63], [7.464, 9.451, 17.063], [0.447, 9.574, 16.908], [0.651, 8.493, 18.794], [5.757, 8.259, 16.61], [9.238, 9.512, 18.188], [5.762, 5.658, 19.861], [3.291, 8.784, 11.874], [0.654, 8.175, 13.515], [4.289, 3.944, 16.366], [8.376, 4.413, 16.232], [1.653, 2.292, 13.909], [9.443, 7.615, 14.072], [5.824, 8.205, 14.218], [-0.116, 6.345, 15.149], [6.119, 5.618, 16.848], [4.044, 5.246, 12.817], [5.515, 4.144, 14.017], [1.515, 7.735, 11.389], [8.894, 5.733, 20.056], [1.926, 6.75, 14.96], [2.169, 6.154, 12.812], [2.022, 0.591, 20.445], [0.844, 0.503, 18.239], [3.039, 0.858, 12.372]]}, "run_times": ["melt and quench of 2 cells with the learned potential PET-MAD, 64 runs (169 atoms): 2,068 to 5,326 s each on 4 vCPUs (AMD EPYC, Intel Xeon).", "r²SCAN relaxation, 127 runs (169 atoms): 461 to 5,617 s each on 16 vCPUs (AMD EPYC, Intel Xeon).", "HSE06 single point, 4 runs (169 atoms): 771 to 1,297 s each on 16 vCPUs (AMD EPYC, Intel Xeon)."]}